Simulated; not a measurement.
{"material": "I4/mcm Mo₅Si₃(100) on Fm-3m TiC(100)", "family": "joints between two conductors", "design": {"substrate": "TiC", "film": "Mo5Si3", "fit": 1}, "method": "One abrupt interface between two stoichiometric slabs in vacuum, at 0 K, with the film strained to the substrate. Indices are on the axes of each space group's standard setting. Each crystal was relaxed beforehand in r²SCAN+rVV10 in VASP. The learned potential PET-MAD ranked its faces and endings, and with D3 chose the arrangement, and but for magnetic metals and some other magnets set the film's thinning and inner displacements and each slab's far face, which DFT holds as they are. r²SCAN+rVV10 in our DFT code (PAW, 480 eV, dipole correction) relaxed up to 6 Å on each side of the interface, and the same atoms of each slab alone, for up to three pairs of endings. The values are those of the pair with the highest work of separation less the cost of its two cuts, which is the potential's less what the bare slabs gain in DFT.", "check_against_measurements": {"summary": "The works were compared with published values for 30 pairs. The 6 pairs of solid elements, whose values rest on estimated surface energies, were 0.27 J/m² off (root mean square), but the 24 of a metal on a carbide, nitride or boride, mostly measured as liquid drops and then raised by 28% (the median by which the solid metals' calculated surface energies exceed their liquids' measured surface tensions), were 1.3 J/m² too high on average, and their differences hardly beat predicting none (1.15 against 1.26 J/m²). The work functions of 41 faces, nearly all of elements, were 0.31 eV off, and 0.11 eV too low on average. Works between other compounds, and the distance, are unchecked. About a fifth of the library was added after this comparison: most of its magnets, ordered alloys and semimetals, every crystal of over 24 atoms, and those with Pr, Nd or a noble gas.", "properties": {"work of separation": {"bar": "missed, with an error in a change of 1.18 J/m², against a bar of 0.45 and 1.44 for predicting no change", "least_change_taken_as_resolved": "1.45 J/m²"}, "contact potential": {"bar": "missed, with an error in a change of 0.41 eV, against a bar of 0.30 and 0.82 for predicting no change", "least_change_taken_as_resolved": "0.45 eV"}}}, "warnings": ["Nothing tests how far the two crystals would react in time, or whether this interface could be grown. Other faces, endings or oxygen contents can give very different values."], "substrate": {"formula": "TiC", "space_group": "Fm-3m", "lattice_lengths_A": [4.326, 4.326, 4.326], "face": "(100)", "cells_in_the_ending": 1, "outer_planes_before_relaxing": "TiC, TiC at 2.2 Å", "on_the_relaxed_bare_face": "each element's outermost atom lies at a depth of 0.0 Å for C and 0.1 Å for Ti", "bare_work_function_eV": 4.64}, "film": {"formula": "Mo5Si3", "space_group": "I4/mcm", "lattice_lengths_A": [9.634, 9.634, 4.892], "face": "(100)", "cells_in_the_ending": 1, "outer_planes_before_relaxing": "Mo₂, Mo₂Si₂ at 0.7 Å, Mo₂ at 1.5 Å, Si₂ at 2.4 Å", "on_the_relaxed_bare_face": "each element's outermost atom lies at a depth of 0.0 Å for Mo and 0.2 Å for Si", "note": "The lattice lengths are the unstrained crystal's, and the bare levels the strained film's.", "bare_work_function_eV": 4.31}, "fit": "2 cells of Mo₅Si₃(100) on 10 of TiC(100), with [001] along [01-2], in 93.6 Å² and 216 atoms; the film is strained by +0.4% and −1.1% in the plane and +0.4% along its normal", "values": {"work_of_separation_J_per_m2": 3.11, "shortest_distance_across_A": 2.12, "contact_potential_eV": -0.33}, "standard_errors": {}, "definitions": {"work_of_separation_J_per_m2": "The energy to part the interface into two relaxed slabs, with the film still strained.", "shortest_distance_across_A": "The shortest distance between an atom of the substrate and one of the film.", "contact_potential_eV": "The film's work function less the substrate's, on the bare faces that join."}, "search": ["the learned potential PET-MAD, with D3's dispersion, relaxed 48 placings of 3 pairs of endings, and has a work of separation of 3.53 J/m² for this one", "TiC ends, before relaxing and in one cell of its face, in TiC, TiC at 2.2 Å", "Mo₅Si₃ ends, before relaxing and in one cell of its face, in Mo₂, Mo₂Si₂ at 0.7 Å, Mo₂ at 1.5 Å, Si₂ at 2.4 Å"], "other_endings": ["in the same DFT with Mo₅Si₃ ending in Si₂, Mo₂ at 0.5 Å, Mo₂ at 1.0 Å, Si₂ at 1.6 Å, which ranks 0.33 J/m² behind: contact potential −0.03 eV and work of separation 2.80 J/m², with a bare work function of 4.62 eV for Mo₅Si₃ and Si–C nearest across (its joined cell's furthest atom, of C, moved 0.77 Å)", "in the same DFT with Mo₅Si₃ ending in Mo₂, Si₂ at 1.0 Å, Mo₂ at 1.9 Å, Mo₂Si₂ at 2.7 Å, which ranks 0.80 J/m² behind: contact potential −0.43 eV and work of separation 2.09 J/m², with a bare work function of 4.22 eV for Mo₅Si₃ and Mo–C nearest across (its joined cell's furthest atom, of C, moved 0.29 Å)"], "bonding": "shortest distance across 2.12 Å (Mo–C, the film's atom first); contacts within 1.17 times their covalent radii and 0.7 Å of both atoms' shortest: Mo–C 16.0 per nm² at 2.12–2.67 Å, Mo–Ti 15.0 per nm² at 2.56–2.95 Å, Si–Ti 6.4 per nm² at 2.75–3.04 Å", "structure": {"cell_A": [[3.059, 9.177, 0.0], [-9.177, 3.059, 0.0], [0.0, 0.0, 40.32]], "symbols": "Ti C Ti C Ti C Ti C Ti C Ti C Ti C Ti C Ti C Ti C Ti C Ti C Ti C Ti C Ti C Ti C Ti C Ti C Ti C Ti C Ti C Ti C Ti C Ti C Ti C Ti C Ti C Ti C Ti C Ti C Ti C Ti C Ti C Ti C Ti C Ti C Ti C Ti C Ti C Ti C Ti C Ti C Ti C Ti C Ti C Ti C Ti C Ti C Ti C Ti C Ti C Ti C Ti C Ti C Ti C Ti C Ti C Ti C Ti C Ti C Si Si Mo Mo Mo Mo Si Si Mo Mo Mo Mo Si Si Mo Mo Si Si Mo Mo Mo Mo Si Si Mo Mo Mo Mo Si Si Mo Mo Si Si Mo Mo Mo Mo Si Si Mo Mo Mo Mo Si Si Mo Mo Si Si Mo Mo Mo Mo Si Si Mo Mo Mo Mo Si Si Mo Mo Si Si Mo Mo Mo Mo Si Si Mo Mo Mo Mo Si Si Mo Mo Si Si Mo Mo Mo Mo Si Si Mo Mo Mo Mo Si Si Mo Mo", "substrate_atoms": 120, "positions_from_the_learned_potential_A": [[-4.59, 4.59, 7.17], [-6.12, 3.06, 7.07], [-6.12, 3.06, 9.26], [-4.59, 4.59, 9.24], [-4.59, 4.59, 11.4], [-6.12, 3.06, 11.39], [-6.14, 3.06, 13.56], [-4.59, 4.58, 13.59], [-4.59, 4.58, 15.64], [-6.08, 3.05, 15.82], [-6.18, 2.98, 17.94], [-4.76, 4.57, 18.68], [-4.59, 7.65, 7.17], [-6.12, 6.12, 7.07], [-6.12, 6.12, 9.26], [-4.59, 7.65, 9.24], [-4.59, 7.65, 11.4], [-6.12, 6.12, 11.39], [-6.13, 6.11, 13.55], [-4.58, 7.65, 13.57], [-4.56, 7.65, 15.66], [-6.08, 6.11, 15.73], [-6.1, 6.29, 17.79], [-4.55, 7.74, 18.14], [-4.59, 10.71, 7.17], [-6.12, 9.18, 7.07], [-6.12, 9.18, 9.26], [-4.59, 10.71, 9.24], [-4.59, 10.71, 11.4], [-6.12, 9.18, 11.39], [-6.11, 9.19, 13.53], [-4.58, 10.72, 13.57], [-4.58, 10.71, 15.73], [-6.1, 9.18, 15.64], [-6.21, 9.17, 17.64], [-4.61, 10.66, 17.91], [-1.53, 4.59, 7.17], [-3.06, 3.06, 7.07], [-3.06, 3.06, 9.26], [-1.53, 4.59, 9.24], [-1.53, 4.59, 11.4], [-3.06, 3.06, 11.39], [-3.04, 3.06, 13.56], [-1.54, 4.58, 13.57], [-1.54, 4.59, 15.73], [-3.09, 3.07, 15.82], [-2.99, 3.15, 17.94], [-1.51, 4.63, 17.91], [-1.53, 7.65, 7.17], [-3.06, 6.12, 7.07], [-3.06, 6.12, 9.26], [-1.53, 7.65, 9.24], [-1.53, 7.65, 11.4], [-3.06, 6.12, 11.39], [-3.05, 6.11, 13.55], [-1.54, 7.65, 13.57], [-1.55, 7.64, 15.66], [-3.07, 6.11, 15.74], [-3.04, 6.15, 17.81], [-1.57, 7.55, 18.15], [-4.59, 1.53, 7.17], [-3.06, 9.18, 7.07], [-3.06, 9.18, 9.26], [-1.53, 10.71, 9.24], [-4.59, 1.53, 11.4], [-3.06, 9.18, 11.39], [-3.06, 9.18, 13.55], [-4.59, 1.53, 13.59], [-4.58, 1.54, 15.65], [-3.04, 9.18, 15.74], [-3.08, 9.15, 17.81], [-4.42, 1.55, 18.68], [-7.65, 4.59, 7.17], [3.06, 9.18, 7.07], [-0.0, 0.0, 9.26], [-7.65, 4.59, 9.24], [-7.65, 4.59, 11.4], [3.06, 9.18, 11.39], [-9.17, 3.08, 13.57], [-7.64, 4.58, 13.58], [-7.64, 4.58, 15.79], [-9.17, 3.07, 15.76], [3.02, 9.15, 17.91], [-7.59, 4.59, 17.9], [1.53, 4.59, 7.17], [-0.0, 3.06, 7.07], [-0.0, 3.06, 9.26], [1.53, 4.59, 9.24], [1.53, 4.59, 11.4], [-0.0, 3.06, 11.39], [-0.01, 3.04, 13.57], [-7.65, 7.63, 13.54], [-7.65, 7.62, 15.64], [-0.0, 3.04, 15.76], [0.03, 3.09, 17.91], [-7.63, 7.65, 17.75], [1.53, 7.65, 7.17], [-0.0, 6.12, 7.07], [-0.0, 6.12, 9.26], [1.53, 7.65, 9.24], [1.53, 7.65, 11.4], [-0.0, 6.12, 11.39], [-0.01, 6.11, 13.53], [1.53, 7.66, 13.54], [1.54, 7.67, 15.64], [-0.01, 6.11, 15.64], [0.1, 6.12, 17.64], [1.51, 7.64, 17.76], [-1.53, 1.53, 7.17], [-0.0, 9.18, 7.07], [-0.0, 9.18, 9.26], [-1.53, 1.53, 9.24], [-1.53, 1.53, 11.4], [-0.0, 9.18, 11.39], [0.01, 9.19, 13.55], [-1.53, 1.53, 13.58], [-1.54, 1.54, 15.79], [-0.04, 9.18, 15.74], [-0.02, 9.0, 17.79], [-1.6, 1.53, 17.89], [-6.53, 7.55, 33.25], [0.42, 7.79, 33.25], [-4.21, 6.75, 32.56], [-1.92, 8.54, 32.56], [-8.12, 5.53, 32.16], [0.47, 5.22, 32.16], [-5.75, 4.72, 31.78], [-1.9, 5.99, 31.78], [-1.69, 3.38, 30.78], [-5.97, 7.35, 30.78], [-3.83, 5.36, 30.08], [-3.06, 7.65, 30.08], [0.76, 3.84, 30.05], [1.53, 6.13, 30.05], [-5.19, 9.64, 29.34], [-0.94, 5.68, 29.34], [-1.14, 8.29, 28.44], [-4.99, 7.02, 28.44], [1.21, 7.51, 27.91], [-7.33, 7.8, 27.91], [-2.75, 6.27, 27.42], [-4.91, 4.45, 27.42], [-0.4, 5.52, 26.86], [-7.25, 5.2, 26.87], [-5.5, 7.19, 25.99], [-2.15, 3.53, 25.99], [1.53, 6.13, 25.24], [0.76, 3.83, 25.26], [-3.06, 7.66, 25.25], [-3.83, 5.36, 25.25], [-1.38, 5.83, 24.51], [-4.74, 9.48, 24.51], [-6.51, 7.53, 23.6], [0.39, 7.78, 23.6], [-4.18, 6.78, 23.09], [-1.94, 8.53, 23.09], [-8.1, 5.53, 22.61], [0.44, 5.23, 22.56], [-5.73, 4.72, 22.13], [-1.96, 6.05, 22.08], [-1.7, 3.4, 21.21], [-5.9, 7.39, 21.14], [-3.93, 5.4, 20.44], [-3.06, 7.65, 20.24], [0.84, 3.82, 20.41], [1.52, 6.13, 20.19], [-5.1, 9.8, 19.86], [-1.02, 5.51, 19.86], [-8.06, 2.96, 33.25], [-1.11, 3.2, 33.25], [-5.74, 2.16, 32.56], [-3.45, 3.95, 32.56], [-6.59, 10.12, 32.16], [-1.06, 0.63, 32.16], [-4.22, 9.31, 31.78], [-3.43, 1.4, 31.78], [-0.16, 7.96, 30.78], [-7.5, 2.76, 30.78], [-2.3, 9.95, 30.08], [-4.59, 3.07, 30.08], [2.29, 8.43, 30.05], [-0.0, 1.54, 30.05], [-6.72, 5.05, 29.34], [-2.47, 1.09, 29.34], [-2.67, 3.7, 28.44], [-6.52, 2.43, 28.44], [-0.32, 2.92, 27.91], [-8.86, 3.22, 27.91], [-4.27, 1.68, 27.42], [-3.38, 9.04, 27.42], [-1.93, 0.93, 26.86], [-5.72, 9.79, 26.87], [-7.03, 2.6, 25.99], [-0.62, 8.12, 25.99], [-0.0, 1.54, 25.24], [2.29, 8.42, 25.26], [-4.59, 3.07, 25.25], [-2.3, 9.95, 25.25], [-2.93, 1.24, 24.54], [-6.25, 4.9, 24.54], [-8.02, 2.92, 23.65], [-1.16, 3.21, 23.65], [-5.68, 2.14, 23.09], [-3.5, 4.0, 23.09], [-6.57, 10.08, 22.56], [-1.09, 0.6, 22.61], [-4.17, 9.25, 22.09], [-3.45, 1.41, 22.12], [-0.22, 7.93, 21.15], [-7.49, 2.74, 21.21], [-2.2, 9.91, 20.44], [-4.59, 3.07, 20.4], [2.22, 8.44, 20.41], [-0.0, 1.54, 20.51], [-6.8, 4.89, 19.84], [-2.38, 1.24, 19.83]], "relaxed_positions_A": [[-4.59, 4.59, 7.17], [-6.12, 3.06, 7.07], [-6.12, 3.06, 9.26], [-4.59, 4.59, 9.24], [-4.59, 4.59, 11.4], [-6.12, 3.06, 11.39], [-6.13, 3.06, 13.56], [-4.59, 4.58, 13.59], [-4.6, 4.6, 15.66], [-6.09, 3.05, 15.82], [-6.18, 2.98, 17.92], [-4.71, 4.59, 18.62], [-4.59, 7.65, 7.17], [-6.12, 6.12, 7.07], [-6.12, 6.12, 9.26], [-4.59, 7.65, 9.24], [-4.59, 7.65, 11.4], [-6.12, 6.12, 11.39], [-6.13, 6.1, 13.54], [-4.58, 7.65, 13.57], [-4.57, 7.65, 15.59], [-6.07, 6.13, 15.75], [-6.12, 6.28, 17.84], [-4.62, 7.75, 18.69], [-4.59, 10.71, 7.17], [-6.12, 9.18, 7.07], [-6.12, 9.18, 9.26], [-4.59, 10.71, 9.24], [-4.59, 10.71, 11.4], [-6.12, 9.18, 11.39], [-6.12, 9.19, 13.53], [-4.58, 10.72, 13.57], [-4.58, 10.69, 15.73], [-6.1, 9.17, 15.66], [-6.22, 9.18, 17.68], [-4.61, 10.64, 17.92], [-1.53, 4.59, 7.17], [-3.06, 3.06, 7.07], [-3.06, 3.06, 9.26], [-1.53, 4.59, 9.24], [-1.53, 4.59, 11.4], [-3.06, 3.06, 11.39], [-3.05, 3.06, 13.56], [-1.54, 4.58, 13.57], [-1.54, 4.6, 15.73], [-3.09, 3.07, 15.82], [-3.0, 3.14, 17.92], [-1.51, 4.65, 17.92], [-1.53, 7.65, 7.17], [-3.06, 6.12, 7.07], [-3.06, 6.12, 9.26], [-1.53, 7.65, 9.24], [-1.53, 7.65, 11.4], [-3.06, 6.12, 11.39], [-3.06, 6.1, 13.53], [-1.54, 7.65, 13.57], [-1.55, 7.65, 15.59], [-3.08, 6.13, 15.79], [-3.01, 6.13, 17.9], [-1.5, 7.54, 18.67], [-4.59, 1.53, 7.17], [-3.06, 9.18, 7.07], [-3.06, 9.18, 9.26], [-1.53, 10.71, 9.24], [-4.59, 1.53, 11.4], [-3.06, 9.18, 11.39], [-3.06, 9.19, 13.53], [-4.59, 1.54, 13.59], [-4.58, 1.53, 15.66], [-3.04, 9.16, 15.79], [-3.11, 9.17, 17.91], [-4.47, 1.53, 18.63], [-7.65, 4.59, 7.17], [3.06, 9.18, 7.07], [-0.0, 0.0, 9.26], [-7.65, 4.59, 9.24], [-7.65, 4.59, 11.4], [3.06, 9.18, 11.39], [-9.17, 3.07, 13.58], [-7.64, 4.59, 13.58], [-7.64, 4.58, 15.77], [-9.18, 3.07, 15.77], [3.03, 9.16, 17.9], [-7.6, 4.59, 17.91], [1.53, 4.59, 7.17], [-0.0, 3.06, 7.07], [-0.0, 3.06, 9.26], [1.53, 4.59, 9.24], [1.53, 4.59, 11.4], [-0.0, 3.06, 11.39], [-0.01, 3.05, 13.58], [-7.65, 7.64, 13.55], [-7.65, 7.63, 15.64], [-0.0, 3.05, 15.77], [0.03, 3.08, 17.9], [-7.63, 7.68, 17.75], [1.53, 7.65, 7.17], [-0.0, 6.12, 7.07], [-0.0, 6.12, 9.26], [1.53, 7.65, 9.24], [1.53, 7.65, 11.4], [-0.0, 6.12, 11.39], [-0.0, 6.11, 13.53], [1.53, 7.66, 13.55], [1.53, 7.67, 15.64], [-0.02, 6.12, 15.66], [0.1, 6.12, 17.68], [1.51, 7.62, 17.75], [-1.53, 1.53, 7.17], [-0.0, 9.18, 7.07], [-0.0, 9.18, 9.26], [-1.53, 1.53, 9.24], [-1.53, 1.53, 11.4], [-0.0, 9.18, 11.39], [0.02, 9.19, 13.54], [-1.53, 1.53, 13.58], [-1.54, 1.54, 15.77], [-0.04, 9.17, 15.75], [-0.0, 9.02, 17.84], [-1.58, 1.53, 17.91], [-6.52, 7.55, 33.28], [0.42, 7.79, 33.28], [-4.21, 6.75, 32.59], [-1.92, 8.54, 32.59], [-8.12, 5.53, 32.19], [0.47, 5.22, 32.19], [-5.75, 4.72, 31.81], [-1.9, 5.99, 31.81], [-1.69, 3.38, 30.81], [-5.97, 7.35, 30.81], [-3.83, 5.36, 30.11], [-3.06, 7.65, 30.11], [0.76, 3.84, 30.08], [1.53, 6.13, 30.08], [-5.19, 9.64, 29.37], [-0.94, 5.68, 29.37], [-1.14, 8.29, 28.47], [-4.99, 7.02, 28.47], [1.21, 7.51, 27.94], [-7.33, 7.8, 27.94], [-2.74, 6.27, 27.45], [-4.91, 4.45, 27.45], [-0.4, 5.52, 26.89], [-7.25, 5.2, 26.89], [-5.5, 7.19, 26.02], [-2.15, 3.53, 26.02], [1.53, 6.12, 25.27], [0.76, 3.83, 25.28], [-3.06, 7.66, 25.28], [-3.83, 5.36, 25.28], [-1.39, 5.83, 24.54], [-4.73, 9.48, 24.54], [-6.51, 7.52, 23.61], [0.39, 7.79, 23.61], [-4.19, 6.79, 23.11], [-1.93, 8.53, 23.11], [-8.1, 5.55, 22.63], [0.44, 5.27, 22.6], [-5.73, 4.73, 22.13], [-1.99, 6.02, 22.11], [-1.69, 3.39, 21.28], [-5.88, 7.41, 21.02], [-3.95, 5.4, 20.43], [-3.05, 7.66, 20.33], [0.84, 3.82, 20.42], [1.53, 6.12, 20.23], [-5.06, 9.82, 19.89], [-1.06, 5.49, 19.89], [-8.05, 2.96, 33.28], [-1.11, 3.2, 33.28], [-5.74, 2.16, 32.59], [-3.45, 3.95, 32.59], [-6.59, 10.12, 32.19], [-1.06, 0.63, 32.19], [-4.22, 9.31, 31.81], [-3.43, 1.4, 31.81], [-0.16, 7.96, 30.81], [-7.5, 2.76, 30.81], [-2.3, 9.95, 30.11], [-4.59, 3.06, 30.11], [2.29, 8.43, 30.08], [-0.0, 1.54, 30.08], [-6.72, 5.05, 29.37], [-2.47, 1.09, 29.37], [-2.66, 3.7, 28.47], [-6.52, 2.43, 28.47], [-0.32, 2.92, 27.94], [-8.86, 3.21, 27.94], [-4.27, 1.68, 27.45], [-3.38, 9.04, 27.45], [-1.93, 0.93, 26.89], [-5.72, 9.79, 26.89], [-7.03, 2.6, 26.02], [-0.62, 8.12, 26.02], [-0.0, 1.54, 25.27], [2.29, 8.42, 25.28], [-4.59, 3.07, 25.28], [-2.3, 9.95, 25.28], [-2.93, 1.23, 24.55], [-6.26, 4.9, 24.55], [-8.03, 2.93, 23.7], [-1.15, 3.2, 23.7], [-5.69, 2.15, 23.11], [-3.49, 3.98, 23.11], [-6.56, 10.04, 22.6], [-1.08, 0.58, 22.63], [-4.14, 9.28, 22.11], [-3.45, 1.41, 22.14], [-0.24, 7.9, 21.03], [-7.49, 2.75, 21.28], [-2.18, 9.92, 20.44], [-4.59, 3.07, 20.4], [2.21, 8.43, 20.42], [-0.0, 1.54, 20.51], [-6.8, 4.86, 19.86], [-2.38, 1.27, 19.86]], "largest_force_eV_per_A": 0.077}, "run_times": ["structure search with the learned potential PET-MAD and D3 (216 atoms): 560 s on 16 vCPUs (AMD EPYC).", "r²SCAN+rVV10 relaxation of a slab in our DFT code, 7 runs (96 to 216 atoms): 78 to 1,296 s each on 16 vCPUs (AMD EPYC).", "r²SCAN+rVV10 single point of a slab in our DFT code, 3 runs (216 atoms): 260 to 294 s each on 60 vCPUs (AMD EPYC, Intel Xeon).", "r²SCAN+rVV10 single point of a slab in our DFT code, 4 runs (96 to 120 atoms): 60 to 103 s each on 16 vCPUs (AMD EPYC, Intel Xeon)."]}